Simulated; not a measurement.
{"formula": "TlH2PO4", "space_group": "P2_1/c", "property": "surface energy and band edges", "of": {"face": "(0 0 1)", "termination": "O, with H at 0.13 Å, O at 0.22 Å and Tl at 0.89 Å beneath it as cut"}, "method": {"name": "r²SCAN on a slab, with HSE06 for the band edges that are marked so", "program": "dft", "known_error": "In our tests on ten faces, ionisation energies were on average 0.4 eV off in HSE06 and 0.8 in r²SCAN, and up to 1.1 and 1.7 too low (MgO), and seven faces' affinities 0.3 and 0.4 eV off on average, and up to 0.9 and 1.2; the surface energy is untested."}, "notes": ["The cut breaks 13.7 Tl–O (2.92 to 2.94 Å) bonds per nm², for the two new faces together.", "The slab is bare and stoichiometric. A learned potential (PET-OMat) chose its cut and starting positions, from which r²SCAN relaxed it, with its middle held. A reconstruction may have been missed.", "The remaining notes are on the crystal's structure and ground state.", "The gap in r²SCAN is typically 20 to 30% too narrow, by our tests.", "With spin–orbit coupling a gap in r²SCAN is usually too narrow, so it needn't be nearer the real one than the gap without."], "caution": "Some of these results are doubtful; see the notes after them.", "values": {"surface_energy_J_per_m2": null, "ionisation_energy_eV": 7.5, "electron_affinity_eV": 2.78, "ionisation_energy_hse06_eV": 8.0, "electron_affinity_hse06_eV": 2.48, "gap_at_face_eV": 4.72, "tensile_surface_stress_averaged_over_directions_N_per_m": 0.3, "outer_atoms_move_out_from_slab_middle_A": {"O": 0.03}}, "structure": {"cell": {"a": 6.49, "b": 4.51, "c": 14.058, "beta": 92.95}, "sites": [["Tl", "4e", 0.231, 0.0166, 0.3712], ["H", "2a", 0, 0, 0], ["H", "2b", 0.5, 0, 0], ["H", "4e", 0.2634, 0.5264, 0.1827], ["P", "4e", 0.2642, 0.5155, 0.6207], ["O", "4e", 0.1182, 0.6589, 0.5438], ["O", "4e", 0.162, 0.2275, 0.1761], ["O", "4e", 0.3341, 0.7287, 0.192], ["O", "4e", 0.4599, 0.102, 0.0755]], "relaxed_in": "r²SCAN", "starting_structure": "a calculated one from the Materials Project", "slab": {"atoms": 64, "thickness_A": 28.1, "surface_cell": {"a": 4.51, "b": 6.49, "gamma": 90.0}}}, "ground_state": {"method": "r²SCAN", "program": "dft", "energy_above_hull_meV_per_atom": 6, "magnetic_order": "none"}, "notes_on_the_results": {"notes": ["Relaxed in a learned potential, the crystal would itself distort in this face's cell. That may have lowered the surface energy by up to 0.02 J/m², so it isn't given as a value. The slab's free planes may have distorted too, so its other values are less sure.", "The face is weakly bound and r²SCAN lacks long-range dispersion forces, so its surface energy may be too low.", "The surface stress isn't converged with thickness: a thinner slab gives 0.0 N/m.", "The values leave out spin–orbit coupling, which takes the crystal's gap from 4.72 to 4.46 eV, and can move both band edges.", "The remaining notes are on the crystal's structure and ground state.", "The crystal lies 6 meV per atom above another structure of this formula, a measured one (COD 2103432) in space group P-1."]}, "run_times": {"this_property": ["The learned potential PET-OMat, first guess at the structure, which DFT may not use (32 atoms): 10 s on 4 vCPUs (AMD EPYC).", "The learned potential PET-OMat, screening and relaxations of candidate slabs, 3 runs (at most 128 atoms): from 4.6 min (1 face) to 22 min (14 faces) on 16 vCPUs (AMD EPYC), summing to 36 min.", "r²SCAN relaxation in a fixed cell, 8 runs (cell with vacuum): from 22 s (64 atoms, 12 k-points, 8 steps) to 2.8 min (192 atoms, 4 k-points, 10 steps) on 16 vCPUs, summing to 12 min.", "r²SCAN single point, 15 runs: from 8 s (32 atoms, 40 k-points) to 3.2 min (192 atoms, 6 k-points, cell with vacuum) on 16 vCPUs (Intel Xeon), summing to 14 min.", "r²SCAN single point, 2 runs (cell with vacuum): 21 s (32 atoms, 6 k-points) and 36 s (64 atoms, 3 k-points) on 4 vCPUs (Intel Xeon).", "r²SCAN single point with band energies, 4 runs (cell with vacuum): from 64 s (64 atoms, 20 k-points, bands at 22 k-points) to 5.8 min (192 atoms, 6 k-points, bands at 12 k-points) on 16 vCPUs (Intel Xeon), summing to 11 min.", "r²SCAN single point with band energies, 2 runs (32 atoms, bands at 1 k-point): 16 s (12 k-points) and 24 s (30 k-points) on 4 vCPUs (Intel Xeon).", "HSE06 single point with band energies (32 atoms, 12 k-points, bands at 3 k-points): 22 s on 16 vCPUs (Intel Xeon).", "HSE06 single point, 4 runs (cell with vacuum): from 34 s (32 atoms, 6 k-points) to 2.6 min (128 atoms, 2 k-points) on 16 vCPUs (Intel Xeon), summing to 5.7 min.", "Together these used 21 vCPU-hours.", "These runs were for 4 cuts of its faces together."]}}